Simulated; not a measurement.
{"what": "The passage of one Bi atom through monolayer 1H-MoS₂ with one S vacancy in the upper face.", "series": ["Metals through monolayer 1H-MoS₂ with one S vacancy in the upper face (the metal changes)", "Bi through openings in monolayer 1H-MoS₂ (the opening changes)", "Bi through sheets with one chalcogen vacancy in the upper face (the sheet changes)"], "method": "Plane-wave PAW DFT in our DFT code, with a smooth cutoff about 450 eV, Gaussian smearing of 0.01 eV, a dipole correction and a search for lower electronic states at each minimum and top. Structures, and every value that names no other method, are from r²SCAN+rVV10 on Γ alone, at its own lattice constant. The values of HSE06+rVV10, rev-vdW-DF2, RPBE are single points at those structures, and not their own minima or saddles. HSE06's rVV10 has our DFT code's own fitted damping. RPBE has no dispersion. Each value under energies includes the change that r²SCAN+rVV10 gave on a Γ-centred 3×3 k-mesh. The periodic cell is neutral, with one guest, and the sheet free-standing, with no substrate, metal film or field. Energies are static, with no zero-point or thermal terms, and with collinear spin and no spin–orbit coupling.", "search": "The learned potential PET-MAD-S 1.6 proposed the structures: it dropped the atom on up to ten spots of each face (or of one, where they're alike) and put it at 16 random places in the sheet, all within 2.4 Å of the defect's middle, and relaxed 13 ways through, of which 2 had their minima relaxed in DFT. The minima and tops given here were then relaxed in r²SCAN+rVV10, with every atom free and the cell fixed, the tops by a climbing elastic band. The atom was also dropped into the widest channel in r²SCAN+rVV10 itself. The path is the lowest over all those hops, which may be joined through copies by symmetry. Hops that looked far lower than the highest weren't climbed. No path was tried on which the atom stays behind in place of one of the sheet's, so a lower route may exist.", "lab_check": "The barriers are unchecked, as we found no measured one for a metal's passage through a known opening. Against related measurements, mostly on supported sheets or bulk crystals, r²SCAN+rVV10 missed two of our marks. Taking a top under the free atom's energy plus 0.3 eV as passable, it gave 4 of 5 reported outcomes (3 of them inferred with DFT's help), but not the only one that was blocked, Au at bilayer silica. For K on graphene it gave a binding 46% (0.46 eV) stronger, and a height just over 7% lower, than those on graphite, against marks of 25% and 7%. It met our marks on 6 bond lengths in graphene's holes (1.2% off on average; 4 are EXAFS fits of N-doped carbon powders) and on adatoms' sites and magnetism (5 of 6 right, but not Co's site).", "known_errors": "The search can miss a lower path or minimum. A second one, with other random starts and twice the effort, moved 5 of 58 random cases' barriers by over 0.1 eV: one down by 0.4 eV (53%), and four up by 8 to 14%. Another learned potential led DFT to a barrier over 0.1 eV lower in 2 of 27 (by 4 to 5%), and to such a deeper minimum in 1 of 28 (by 7% of its binding). Cells about twice as large moved 10 barriers by 0.05 eV on average (1.5% of their mean, but 45% of the smallest), and their binding energies by up to 7%, though the cases that depend most on the k-mesh weren't among them. In 4 cases VASP, on the same structures, differed by up to 0.02 eV in the barrier (at most 8%) and up to 0.13 eV in the binding energy (29% of that one).", "definitions": "A minimum counts if the guest has pulled none of the sheet's atoms from its place and lies within 3.2 Å of the defect's axis, or else only where no other was found. A landing is the lowest such one that an atom dropped from that side relaxed into, which can lie within the sheet, or at which the proposed paths stopped at over 2.1 Å from the middle on that side, if the way from there has the same top. A barrier is the path's top over that landing, so it leaves out the energy to get away again afterwards. The binding energy is the free atom's and the empty sheet's, less that of the deepest minimum that counts, which needn't lie on the path. A height is over the sheet's middle plane, as that lies about the atom. The solid metal is rhombohedral Bi.", "empty_sheet": {"cell": "Mo27S53", "unstrained_lattice_constant_A": 3.172, "faces_are_alike": false, "widest_straight_channel_radius_to_the_nuclei_A": 1.76, "cell_moment_muB": {"r²SCAN+rVV10": 0.0, "HSE06+rVV10": 0.0, "rev-vdW-DF2": 0.0, "RPBE": 0.0}, "highest_filled_and_lowest_empty_level_from_the_upper_vacuum_eV": {"r²SCAN+rVV10": [-6.08, -4.83], "HSE06+rVV10": [-6.37, -4.65]}, "about": "This is the lowest form that was found from starts near the plain cut. One whose atoms have hopped to other sites could be lower.", "largest_move_as_the_opening_relaxed_A": 0.1}, "free_atom_moment_muB": {"r²SCAN+rVV10": 3.0, "HSE06+rVV10": 3.0, "rev-vdW-DF2": 3.0, "RPBE": 3.0}, "energies": {"barrier_from_above_eV": {"r²SCAN+rVV10": 8.44, "HSE06+rVV10": 8.17, "rev-vdW-DF2": 8.2, "RPBE": 8.25}, "barrier_from_below_eV": {"r²SCAN+rVV10": 6.01, "HSE06+rVV10": 5.43, "rev-vdW-DF2": 5.65, "RPBE": 6.11}, "binding_energy_eV": {"r²SCAN+rVV10": 2.92, "HSE06+rVV10": 3.46, "rev-vdW-DF2": 3.12, "RPBE": 2.06}, "top_over_the_free_atom_eV": {"r²SCAN+rVV10": 5.52, "HSE06+rVV10": 4.71, "rev-vdW-DF2": 5.08, "RPBE": 6.19}, "deepest_minimum_over_the_solid_metal_eV": {"r²SCAN+rVV10": -0.37}, "top_over_the_solid_metal_eV": {"r²SCAN+rVV10": 8.07}, "deepest_minimum_over_an_adatom_on_the_perfect_sheet_eV": {"r²SCAN+rVV10": -2.59, "HSE06+rVV10": -3.09, "rev-vdW-DF2": -2.72, "RPBE": -2.12}, "top_over_an_adatom_on_the_perfect_sheet_eV": {"r²SCAN+rVV10": 5.85, "HSE06+rVV10": 5.08, "rev-vdW-DF2": 5.48, "RPBE": 6.14}}, "agreement": {"barrier_from_above": "The 4 functionals span 0.27 eV (3% of r²SCAN+rVV10's value), and agree on the sign.", "binding_energy": "The 4 functionals span 1.40 eV (48% of r²SCAN+rVV10's value), and agree on the sign.", "top_over_the_free_atom": "The 4 functionals span 1.48 eV (27% of r²SCAN+rVV10's value), and agree on the sign."}, "rates": {"about": "log₁₀ of the passages a second of an atom at the upper landing, by Arrhenius's law with an assumed, and not calculated, attempt frequency of 10¹³ per second. It leaves out getting away on the far side, and the atom's leaving by easier ways.", "at_100_C": {"r²SCAN+rVV10": -101.0, "HSE06+rVV10": -97.3, "rev-vdW-DF2": -97.7, "RPBE": -98.4, "spread_in_decades": 3.6}, "at_400_C": {"r²SCAN+rVV10": -50.2, "HSE06+rVV10": -48.2, "rev-vdW-DF2": -48.4, "RPBE": -48.8, "spread_in_decades": 2.0}}, "landing_from_above": {"height_A": 2.18, "nearest_neighbours_A": {"Mo": [2.87, 2.87, 2.9]}, "guest_hirshfeld_moment_muB": 0.22, "guest_bader_charge_e": 0.35, "largest_move_of_a_sheet_atom_A": 0.15, "cell_moment_muB": {"r²SCAN+rVV10": 1.0, "HSE06+rVV10": 1.0, "rev-vdW-DF2": 1.0, "RPBE": 1.0}, "highest_filled_and_lowest_empty_level_from_the_upper_vacuum_eV": {"r²SCAN+rVV10": [-5.74, -5.43], "HSE06+rVV10": [-6.0, -5.31]}}, "landing_from_below": {"height_A": -4.08, "nearest_neighbours_A": {"S": [2.58]}, "guest_hirshfeld_moment_muB": 1.76, "guest_bader_charge_e": 0.52, "largest_move_of_a_sheet_atom_A": 0.13, "cell_moment_muB": {"r²SCAN+rVV10": 1.0, "HSE06+rVV10": 1.0, "rev-vdW-DF2": 1.0, "RPBE": 1.0}, "highest_filled_and_lowest_empty_level_from_the_upper_vacuum_eV": {"r²SCAN+rVV10": [-5.33, -4.84], "HSE06+rVV10": [-5.78, -4.77]}}, "top_of_the_path": {"height_A": -1.2, "nearest_neighbours_A": {"S": [2.42], "Mo": [2.68, 2.81, 2.81]}, "guest_hirshfeld_moment_muB": 0.13, "guest_bader_charge_e": 0.51, "sheet_bonds_opened": ["Mo–S from 2.37 to 5.09 Å"], "sheet_bonds_made": ["Mo–S from 4.06 to 2.67 Å", "Mo–S from 4.00 to 2.49 Å"], "largest_move_of_a_sheet_atom_A": 1.52, "cell_moment_muB": {"r²SCAN+rVV10": 1.0, "HSE06+rVV10": 1.0, "rev-vdW-DF2": 1.0, "RPBE": 1.0}, "highest_filled_and_lowest_empty_level_from_the_upper_vacuum_eV": {"r²SCAN+rVV10": [-5.28, -4.98], "HSE06+rVV10": [-5.55, -4.89]}, "energy_of_bending_the_sheet_alone_eV": 7.59}, "path": {"about": "From above to below, in r²SCAN+rVV10, without the finer mesh. Energies count from the landing from above, and the images' include the smearing's entropy.", "steps": [{"minimum_eV": 0.0, "height_A": 2.18, "nearest_neighbours_A": {"Mo": [2.87, 2.87, 2.9]}}, {"hop": "climbed", "top_eV": 8.41, "images_height_A": [2.18, 1.43, 0.87, 0.02, -1.2, -2.36, -3.08, -3.89, -4.08], "images_eV": [0.0, 3.77, 5.6, 6.82, 8.41, 6.29, 4.64, 2.68, 2.43], "images_cell_moment_muB": [1.0, 1.0, 1.0, 1.0, 1.0, 1.0, 1.0, 1.0, 1.0]}, {"minimum_eV": 2.43, "height_A": -4.08, "nearest_neighbours_A": {"S": [2.58]}}], "crosses_this_far_from_the_axis_A": 0.8, "higher_paths_tops_eV": [9.58]}, "structures": {"about": "Cartesian positions in Å, from r²SCAN+rVV10, of the guest and of 24 of the sheet's atoms about its way.", "cell": [[14.276, 8.242, 0.0], [-14.276, 8.242, 0.0], [0.0, 0.0, 17.0]], "empty": ["Mo 3.14 -1.81 -0.03", "Mo 1.53 0.89 -0.08", "S 3.08 0.00 1.52", "S 3.16 0.02 -1.60", "Mo 4.74 0.92 0.00", "Mo -1.53 0.89 -0.08", "S 0.00 0.00 -1.65", "Mo -3.16 3.65 0.00", "S -1.54 2.67 1.52", "S -1.60 2.73 -1.60", "Mo 0.00 3.63 -0.03", "S 1.54 2.66 1.52", "S 1.60 2.73 -1.60", "Mo 3.16 3.65 0.00", "S 4.75 2.74 1.57", "Mo -3.14 -1.81 -0.03", "S -1.54 -2.66 1.52", "S -1.56 -2.75 -1.60", "Mo 1.58 -4.56 0.00", "Mo 0.00 -1.77 -0.08", "S 1.54 -2.66 1.52", "S 1.56 -2.75 -1.60", "S -3.08 0.00 1.52", "S -3.16 0.02 -1.60"], "landing_from_above": ["Bi 0.03 -0.01 2.20", "Mo 3.17 -1.82 0.02", "Mo 1.60 0.96 0.01", "S 3.17 0.01 1.57", "S 3.17 0.00 -1.55", "Mo 4.76 0.92 0.00", "Mo -1.59 0.90 -0.02", "S 0.01 0.00 -1.51", "Mo -3.16 3.66 0.01", "S -1.56 2.73 1.55", "S -1.58 2.74 -1.56", "Mo 0.02 3.67 0.00", "S 1.60 2.78 1.57", "S 1.59 2.77 -1.57", "Mo 3.18 3.68 -0.01", "S 4.76 2.76 1.55", "Mo -3.17 -1.85 -0.01", "S -1.61 -2.77 1.56", "S -1.60 -2.76 -1.57", "Mo 1.58 -4.58 0.01", "Mo -0.04 -1.86 0.00", "S 1.57 -2.74 1.57", "S 1.58 -2.74 -1.54", "S -3.16 -0.02 1.55", "S -3.17 0.00 -1.57"], "landing_from_below": ["Bi 0.04 0.04 -4.11", "Mo 3.15 -1.83 -0.03", "Mo 1.56 0.90 -0.06", "S 3.09 -0.01 1.53", "S 3.17 0.02 -1.59", "Mo 4.74 0.91 0.01", "Mo -1.59 0.97 -0.10", "S -0.01 -0.01 -1.53", "Mo -3.17 3.67 -0.01", "S -1.55 2.71 1.53", "S -1.61 2.78 -1.62", "Mo -0.01 3.64 -0.03", "S 1.53 2.68 1.53", "S 1.60 2.74 -1.59", "Mo 3.16 3.65 0.01", "S 4.74 2.74 1.57", "Mo -3.15 -1.82 -0.02", "S -1.53 -2.68 1.51", "S -1.59 -2.77 -1.60", "Mo 1.59 -4.58 -0.01", "Mo 0.05 -1.86 -0.10", "S 1.57 -2.70 1.53", "S 1.60 -2.79 -1.62", "S -3.09 0.02 1.51", "S -3.19 0.01 -1.60"], "top_of_the_path": ["Bi 0.85 0.49 -1.45", "Mo 3.21 -1.87 -0.13", "Mo 2.85 1.64 -0.09", "S 3.26 -0.08 1.50", "S 3.65 -0.09 -1.68", "Mo 5.13 0.70 0.10", "Mo -1.79 0.72 -0.50", "S -1.02 -0.59 -2.54", "Mo -3.15 3.60 -0.06", "S -1.49 2.47 1.27", "S -1.63 2.81 -1.76", "Mo -0.02 3.71 -0.13", "S 1.56 2.86 1.50", "S 1.74 3.21 -1.68", "Mo 3.17 4.09 0.10", "S 4.66 2.69 1.58", "Mo -3.29 -1.90 -0.15", "S -1.59 -2.63 1.34", "S -1.85 -3.05 -1.77", "Mo 1.54 -4.53 -0.06", "Mo -0.27 -1.91 -0.50", "S 1.39 -2.52 1.27", "S 1.62 -2.82 -1.76", "S -3.07 -0.06 1.34", "S -3.57 -0.08 -1.77"]}, "run_times": ["relaxation with r²SCAN+rVV10 in our DFT code (3 atoms): 6 s on 8 vCPUs (AMD EPYC).", "starting structures, relaxed by the learned potential PET-MAD-S 1.6 (80 atoms): 50 s on 4 vCPUs (AMD EPYC).", "r²SCAN+rVV10 relaxations in our DFT code, with searches for lower electronic states, 20 runs (80 to 81 atoms): 90 to 546 s each on 16 vCPUs (AMD EPYC).", "a search for resting places and paths, by the learned potential PET-MAD-S 1.6 (81 atoms): 1,531 s on 8 vCPUs (AMD EPYC).", "r²SCAN+rVV10 climbing elastic band in our DFT code, with a search for lower electronic states at its top, 2 runs (81 atoms): 2,048 to 2,922 s each on 16 vCPUs (AMD EPYC, Intel Xeon).", "single points in our DFT code, with searches for lower electronic states, by r²SCAN+rVV10, rev-vdW-DF2, RPBE, 5 runs (1 to 81 atoms): 51 to 757 s each on 16 vCPUs (AMD EPYC).", "HSE06+rVV10 single point in our DFT code, started from r²SCAN+rVV10's, with searches for lower electronic states, 5 runs (1 to 81 atoms): 17 to 53 s each on one H200.", "single points in our DFT code, with searches for lower electronic states, by r²SCAN+rVV10 (80 atoms): 596 s on 16 vCPUs (AMD EPYC).", "r²SCAN+rVV10 relaxation of the solid metal in our DFT code (2 atoms): 22 s on 8 vCPUs (AMD EPYC)."]}